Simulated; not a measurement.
{"formula": "GaN", "space_group": "F-43m", "property": "band gap", "method": {"name": "HSE06, without phonons or spin–orbit coupling, but for the values that name the coupling", "program": "dft", "known_error": "In our tests on 150 semiconductors to which it gave 1 to 4 eV, HSE06 missed the measured gap by 0.3 eV on average, and was up to about 1 eV too narrow in ionic ones."}, "structure": {"cell": {"a": 4.498}, "sites": [["Ga", "4a", 0, 0, 0], ["N", "4c", 0.25, 0.25, 0.25]], "relaxed_in": "r²SCAN", "starting_structure": "a calculated one from the Open Quantum Materials Database"}, "values": {"band_gap_eV": 3.0, "gap_type": "direct", "valence_top_at": "Γ", "conduction_bottom_at": "Γ", "least_direct_gap_eV": 3.0, "band_gap_with_spin_orbit_eV": 3.0}, "measured": ["Measured: band gap 3.3 eV (zincblende, direct).", "Measured: band gap 3.3 eV (zincblende, low temperature).", "Measured: band gap 3.3 eV (zincblende, extrapolated to 0 K).", "Measured: band gap 3.27 eV (zinc-blende, approximate value)."], "ground_state": {"method": "r²SCAN", "program": "dft", "energy_above_hull_meV_per_atom": 7, "band_gap_eV": 2.17, "magnetic_order": "none"}, "notes_on_the_results": {"notes": ["Spin–orbit coupling doesn't change the gap in r²SCAN on this structure, and so is taken not to change HSE06's.", "The remaining notes are on the crystal's structure and ground state.", "The crystal lies 7 meV per atom above another structure of this formula, one from the Materials Project in space group P6_3mc."]}, "run_times": {"this_property": ["HSE06 single point (2 atoms, 7×7×7 k-mesh): 2 s on 16 vCPUs (AMD EPYC).", "r²SCAN+SOC single point with band energies (2 atoms, 7×7×7 k-mesh, with a search for the band edges): 3 s on 4 vCPUs (AMD EPYC).", "Together these used 44 vCPU-seconds.", "Of these, the runs added for a study of the band edges with spin–orbit coupling used 12 vCPU-seconds."]}}